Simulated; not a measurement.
{"reaction": "Ge(Me-amd)2 + H2O → Ge(OH)(Me-amd) + HMe-amd", "what": "Exchange of Me-amd in bis(N,N'-dimethylacetamidinato)germanium with H2O, in the gas", "ligands": {"Me-amd": "N,N'-dimethylacetamidinato", "OH": "hydroxo"}, "about": "Each species is calculated as one uncharged molecule in vacuum, in its lowest form found, whatever its form in a real solid, liquid or vapour. Molecules are chosen to fill series, and some have never been made.", "series": ["Exchange of Me-amd in M(Me-amd)2 with H2O, in the gas", "Exchange of X in GeX2 with H2O, in the gas"], "method": {"program": "The DFT code, in Gaussian basis sets, with all electrons and scalar relativity (X2C).", "structures": "Shapes, conformers and spins were searched with the learned potential OrbMol-v2. The lowest few of each spin were then relaxed in PBE0-D3(BJ), which also gave the harmonic vibrations. That used x2c-TZVPPall on C and H, and the energies' basis on other atoms.", "energies": "Single points on those structures, each with a search for lower electronic states, in x2c-TZVPPall (quadruple zeta from K on) with added diffuse functions, and with no counterpoise correction. Open shells are unrestricted, and so is a singlet where that lowers it. Each species has the spin that is lowest in ωB97M-V, which is the main method. ωB97M(2) is a double hybrid.", "CCSD(T)": "On restricted Hartree–Fock orbitals, in x2c-TZVPPall, plus MP2's change on going to x2c-QZVPPall with added diffuse functions. Hf to Hg instead have cc-pwCVTZ-PP and cc-pwCVQZ-PP, with core potentials. The valence is correlated, with any shells just under it, and the rest is frozen. It isn't extrapolated to a complete basis.", "thermal_terms": "An ideal gas at 1 bar, of rigid rotors with PBE0-D3(BJ)'s unscaled harmonic vibrations. The entropy of modes under about 100 cm⁻¹ is damped by Grimme's formula. Only one conformer counts, so entropies and free energies of floppy molecules are rough. All the methods share these terms, and the spin–orbit shift.", "charges_and_bond_orders": "Intrinsic charges and spin populations come from the DFT code's own form of intrinsic atomic orbitals, and bond orders are Wiberg–Mayer indices in similar orbitals.", "spin_orbit_coupling": "Only degenerate radicals' first-order lowering is counted, from their PBE0 orbitals, or for a free atom from the DFT code's built-in PBE atom."}, "check_against_measurements": "This reaction counts as unchecked, as the check had too few cases like it. On 30 measured exchange enthalpies (nearly all the mean, per ligand, of replacing all of a centre's halides, methyls or hydrides with HF or water), ωB97M-V is off by a mean of 5 kJ/mol (11%), and passes the marks that were set beforehand.", "check_of_the_search": "Of 139 random reactions that were searched again, with 2.5 times the effort and other random starts, 0 of 263 species and 2 of 32 saddles came out over 4 kJ/mol lower. The largest fall in a barrier was 41 kJ/mol (13%). The reaction enthalpies moved by a mean of 0.1 kJ/mol (0.04%). That leaves out 1 whose repeat hadn't ended.", "products_less_reactants": {"enthalpy_at_298_K_kJ_per_mol": {"ωB97M-V": -17.3, "PBE0-D3(BJ)": -12.0, "r²SCAN-D4": -14.8, "ωB97M(2)": -14.2, "CCSD(T)": -10.4}, "agreement": "The 5 values agree on its sign. They span 7 kJ/mol, or 40% of ωB97M-V's.", "its_parts_kJ_per_mol": {"ωB97M-V electronic energy": -20.4, "spin–orbit shift": 0.0, "PBE0-D3(BJ) zero-point energy": 9.0, "heating to 298 K": -5.9}, "PBE0-D3(BJ)_entropy_at_298_K_J_per_mol_K": 28, "ωB97M-V_Gibbs_energy_at_1_bar_kJ_per_mol": {"298 K": -26, "500 K": -35, "700 K": -45}, "D3(BJ)_dispersion's_part_of_PBE0's_value_kJ_per_mol": 12.5}, "barrier": {"path": "One step, in the reactant's spin, in which one molecule of the co-reactant binds to the centre, and passes a hydrogen to the leaving ligand's donor atom. No other mechanism was searched, and one may be faster. Any complex of the two reactants isn't calculated here. Where a Lewis acid meets a base such as NH3 or H2O, the barrier from their complex can be higher by 100 kJ/mol or more.", "search": "It's the lowest found in 24 tries with the learned potential OrbMol-v2, refined in PBE0-D3(BJ). Only the potential's own saddle, which lies close by, was followed downhill to both sides.", "check_against_measurements": "This kind of step is unchecked, as the check had no such case. A check on 9 measured activation energies (of β-hydride elimination from alkyls of B, Al and Ga, and of the decay of SiH4, Si2H6 and GeH4) missed its marks, as only 5 gave a saddle in PBE0. With ωB97M-V added for such saddles, 9 of the same cases give one, and ωB97M-V is off by a mean of 10 kJ/mol (6.3%), and most on Si2H6, whose saddle lies under its products. Its changes between like molecules are 83% off, and too few are clear for a verdict.", "from_the_separate_reactants_to_the_saddle_without_tunnelling": {"enthalpy_at_298_K_kJ_per_mol": {"ωB97M-V": 38.9, "PBE0-D3(BJ)": 47.3, "r²SCAN-D4": 46.4, "ωB97M(2)": 41.1, "CCSD(T)": 35.9}, "agreement": "The 5 values agree on its sign. They span 11 kJ/mol, or 29% of ωB97M-V's.", "its_parts_kJ_per_mol": {"ωB97M-V electronic energy": 33.7, "spin–orbit shift": 0.0, "PBE0-D3(BJ) zero-point energy": 12.9, "heating to 298 K": -7.7}, "PBE0-D3(BJ)_entropy_at_298_K_J_per_mol_K": -176, "ωB97M-V_Gibbs_energy_at_1_bar_kJ_per_mol": {"298 K": 91, "500 K": 124, "700 K": 155}, "D3(BJ)_dispersion's_part_of_PBE0's_value_kJ_per_mol": -22.2}, "saddle_in_PBE0-D3(BJ)": {"imaginary_wavenumber_cm⁻¹": 83, "breaking": [{"bond": "O–H", "length_Å": 0.976, "order": 0.75}, {"bond": "Ge–N", "length_Å": 2.666, "order": 0.16}], "forming": [{"bond": "N–H", "length_Å": 1.883, "order": 0.09}, {"bond": "Ge–O", "length_Å": 3.063, "order": 0.06}], "moving_hydrogen's_intrinsic_charge_e": 0.37, "centre's_intrinsic_charge_e": 0.63, "atoms_Å": "Ge 0.000 0.000 0.000; C -2.348 -2.886 -1.603; N -1.703 -1.654 -1.213; C -2.412 -0.575 -1.102; C -3.854 -0.492 -1.492; N -1.791 0.481 -0.550; C -2.252 1.839 -0.673; H -3.176 -3.156 -0.937; H -2.741 -2.846 -2.626; H -1.623 -3.699 -1.567; H -4.201 0.535 -1.566; H -4.035 -0.999 -2.439; H -4.450 -0.997 -0.726; H -1.488 2.505 -0.264; H -2.419 2.139 -1.713; H -3.170 2.028 -0.108; C -2.647 0.529 2.493; N -2.623 -0.891 2.288; C -1.562 -1.494 1.941; C -1.583 -2.996 1.898; N -0.344 -0.876 1.600; C 0.849 -1.466 2.192; H -3.030 0.721 3.500; H -1.677 1.026 2.384; H -3.356 0.991 1.803; H -1.063 -3.377 1.018; H -2.616 -3.333 1.904; H -1.086 -3.410 2.779; H 0.814 -1.391 3.282; H 0.992 -2.511 1.908; H 1.727 -0.914 1.848; O 0.900 -2.778 -0.925; H 0.044 -2.354 -1.129; H 1.449 -2.627 -1.695"}}, "rates": {"method": "Transition-state theory for this one path, with no tunnelling or recrossing, for a free precursor molecule in 100 Pa of the co-reactant. It's capped where the step or its reverse would outrun the collisions of hard spheres 5 Å across. Where the two bind by over about 90 kJ/mol, most of the precursor can be held as their complex, and reacts more slowly than this. It's the forward rate alone, in the high-pressure limit, so a small molecule at a reactor's pressure can be far slower, and a surface far faster. The rates aren't checked against measurements, and an error of 10 kJ/mol changes one 8-fold at 300 °C. The methods share their entropies, whose error can be tenfold too, and isn't in the spread.", "200 °C": {"log10_of_the_rate_per_s": {"ωB97M-V": -3.2, "PBE0-D3(BJ)": -4.1, "r²SCAN-D4": -4.0, "ωB97M(2)": -3.5, "CCSD(T)": -2.9}, "spread_across_methods_in_powers_of_ten": 1.3, "in_ωB97M-V": {"set_by": "the saddle", "ΔH_kJ_per_mol": 39, "log10_of_the_prefactor_of_exp(−ΔH/RT)_per_s": 1.1}}, "300 °C": {"log10_of_the_rate_per_s": {"ωB97M-V": -2.3, "PBE0-D3(BJ)": -3.0, "r²SCAN-D4": -3.0, "ωB97M(2)": -2.5, "CCSD(T)": -2.0}, "spread_across_methods_in_powers_of_ten": 1.0, "in_ωB97M-V": {"set_by": "the saddle", "ΔH_kJ_per_mol": 39, "log10_of_the_prefactor_of_exp(−ΔH/RT)_per_s": 1.3}}, "400 °C": {"log10_of_the_rate_per_s": {"ωB97M-V": -1.6, "PBE0-D3(BJ)": -2.2, "r²SCAN-D4": -2.2, "ωB97M(2)": -1.7, "CCSD(T)": -1.3}, "spread_across_methods_in_powers_of_ten": 0.9, "in_ωB97M-V": {"set_by": "the saddle", "ΔH_kJ_per_mol": 40, "log10_of_the_prefactor_of_exp(−ΔH/RT)_per_s": 1.5}}}, "species": [{"species": "Ge(Me-amd)2", "name": "bis(N,N'-dimethylacetamidinato)germanium", "formula": "C8H18GeN4", "spin": "singlet", "spins_tried": ["singlet", "triplet"], "starts_relaxed": {"by the learned potential": 38, "by DFT, until clearly higher": 3}, "in_PBE0-D3(BJ)": {"bonds_to_the_centre": [{"ligand": "Me-amd", "count": 2, "binds": "by 2 of its 2 possible donor atoms", "distances_Å": {"Ge–N": [1.983, 2.244]}, "sum_of_those_bonds'_orders": 1.03, "ligand's_intrinsic_charge_e": -0.28}], "angles_degrees": {"N–Ge–N": [62, 89, 99, 136]}, "centre's_charge_e": {"intrinsic": 0.56, "Bader": 1.18}, "dipole_moment_D": 2.32, "highest_filled_level_eV": -5.43, "orbital_gap_eV": 5.15, "zero_point_energy_kJ_per_mol": 686.4, "entropy_at_298_K_J_per_mol_K": 583, "strongest_harmonic_infrared_bands_[cm⁻¹,km/mol]": [[1268, 198], [1575, 194], [1625, 604], [2983, 266], [2998, 210]], "atoms_Å": "Ge 0.000 0.000 0.000; C 0.205 -3.124 1.593; N 0.567 -1.784 1.237; C 1.081 -0.945 2.099; C 1.517 -1.304 3.482; N 1.121 0.290 1.610; C 1.689 1.433 2.256; H -0.587 -3.173 2.353; H 1.058 -3.703 1.970; H -0.169 -3.642 0.708; H 2.054 -2.253 3.482; H 0.641 -1.425 4.126; H 2.153 -0.535 3.915; H 2.763 1.314 2.442; H 1.205 1.674 3.210; H 1.571 2.291 1.596; C 1.951 -1.713 -1.806; N 1.421 -0.486 -1.295; C 1.687 0.731 -1.756; C 2.495 0.997 -2.985; N 1.112 1.654 -1.028; C 1.051 3.026 -1.438; H 1.546 -2.532 -1.212; H 3.043 -1.763 -1.721; H 1.683 -1.895 -2.854; H 3.078 0.127 -3.279; H 1.831 1.259 -3.814; H 3.168 1.840 -2.828; H 2.046 3.462 -1.595; H 0.562 3.612 -0.658; H 0.477 3.179 -2.362"}}, {"species": "H2O", "name": "water", "formula": "H2O", "smiles": "O", "spin": "singlet"}, {"species": "Ge(OH)(Me-amd)", "name": "(N,N'-dimethylacetamidinato)(hydroxo)germanium", "formula": "C4H10GeN2O", "spin": "singlet", "spins_tried": ["singlet", "triplet"], "starts_relaxed": {"by the learned potential": 38, "by DFT, until clearly higher": 3}, "in_PBE0-D3(BJ)": {"bonds_to_the_centre": [{"ligand": "OH", "count": 1, "distances_Å": {"Ge–O": 1.804}, "bond_order": 0.87, "relaxed_force_constant_N_per_m": 316, "ligand's_intrinsic_charge_e": -0.45}, {"ligand": "Me-amd", "count": 1, "binds": "by 2 of its 2 possible donor atoms", "distances_Å": {"Ge–N": [2.06, 2.06]}, "sum_of_those_bonds'_orders": 1.13, "ligand's_intrinsic_charge_e": -0.23}], "angles_degrees": {"N–Ge–N": [63], "N–Ge–O": [100]}, "centre's_charge_e": {"intrinsic": 0.68, "Bader": 1.22}, "dipole_moment_D": 5.03, "highest_filled_level_eV": -6.35, "orbital_gap_eV": 5.91, "zero_point_energy_kJ_per_mol": 379.5, "entropy_at_298_K_J_per_mol_K": 439, "strongest_harmonic_infrared_bands_[cm⁻¹,km/mol]": [[364, 84], [642, 148], [1436, 113], [1601, 312], [3004, 178]], "atoms_Å": "Ge 0.000 0.000 0.000; O 0.738 1.645 -0.048; H 0.659 2.065 -0.906; C 1.320 -1.400 -2.653; N 0.371 -0.597 -1.937; C -0.891 -0.421 -2.285; C -1.535 -0.974 -3.510; N -1.527 0.272 -1.356; C -2.941 0.505 -1.348; H 1.042 -2.459 -2.700; H 1.469 -1.042 -3.677; H 2.283 -1.336 -2.147; H -0.795 -1.268 -4.252; H -2.128 -1.854 -3.249; H -2.212 -0.242 -3.951; H -3.275 1.021 -2.255; H -3.530 -0.416 -1.251; H -3.189 1.145 -0.502"}}, {"species": "HMe-amd", "name": "N,N'-dimethylacetamidine", "formula": "C4H10N2", "smiles": "CN=C(C)NC", "spin": "singlet"}], "run_times": ["search over shapes, conformers and spins, with the learned potential OrbMol-v2, 4 runs (3 to 31 atoms): 13 to 332 s each on 4 vCPUs (AMD EPYC).", "PBE0-D3(BJ) relaxations and vibrations, in the DFT code (31 atoms): 608 s on 16 vCPUs (AMD EPYC).", "single points in four functionals, with PBE0's charges and bond orders, in the DFT code, 2 runs (31 to 34 atoms): 209 to 255 s each on 16 vCPUs (AMD EPYC).", "PBE0-D3(BJ) relaxations and vibrations, in the DFT code, 2 runs (3 to 16 atoms): 7 to 44 s each on 4 vCPUs (AMD EPYC).", "single points in four functionals, with PBE0's charges and bond orders, in the DFT code, 2 runs (3 to 16 atoms): 13 to 51 s each on 4 vCPUs (AMD EPYC).", "PBE0-D3(BJ) relaxations and vibrations, in the DFT code (18 atoms): 267 s on 8 vCPUs (AMD EPYC).", "single points in four functionals, with PBE0's charges and bond orders, in the DFT code (18 atoms): 110 s on 8 vCPUs (AMD EPYC).", "CCSD(T) in a triple-zeta basis, and MP2 in a quadruple-zeta one, in the DFT code, 2 runs (31 to 34 atoms): 52 to 76 s each on one H200.", "CCSD(T) in a triple-zeta basis, and MP2 in a quadruple-zeta one, in the DFT code (3 atoms): 3 s on 4 vCPUs (AMD EPYC).", "CCSD(T) in a triple-zeta basis, and MP2 in a quadruple-zeta one, in the DFT code, 2 runs (16 to 18 atoms): 42 to 411 s each on 16 vCPUs (AMD EPYC).", "search for the saddle point, with the learned potential OrbMol-v2 (34 atoms): 1,812 s on 4 vCPUs (AMD EPYC).", "PBE0-D3(BJ) saddle search and vibrations, in the DFT code (34 atoms): 308 s on 16 vCPUs (AMD EPYC)."]}